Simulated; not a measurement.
{"formula": "Sr2MnTeO6", "space_group": "I4/m", "property": "Raman spectrum", "method": {"name": "harmonic modes at Γ, from force constants by displacements in r²SCAN+U, and Raman tensors by perturbation theory in PBEsol, with Placzek's formula for a powder's areas at 532 nm and 300 K, off resonance", "program": "The DFT code, with our own scripts for the modes, their symmetries and their areas", "known_error": "In our tests on 11 magnets with a gap, ten of them with a U, half of 62 measured Raman lines were met within 1.2%, and nine in ten within 3.8%; none of those crystals had an imaginary mode at Γ."}, "notes": ["Strongest means of largest area. Widths aren't calculated, and a narrow line may stand taller.", "At third order the DFT code takes a magnet only in a GGA without a U, whose gap is usually far too narrow, and the response may then be several times too large. So the lines' areas, the permittivity and any longitudinal frequency are unsettled, and nothing that rests on them counts as a value.", "A mode whose frequency is imaginary or zero has no Raman strength.", "Only a few kinds of bond are examined in naming a mode's motion, so it may also stretch others.", "An imaginary frequency means that in r²SCAN+U the crystal would distort along that vibration.", "Scattering by magnons is left out.", "A negative frequency is an imaginary one.", "The values leave out spin–orbit coupling.", "The remaining notes are on the crystal's structure and ground state.", "In our tests on oxides of divalent Mn or Ni, the gap in r²SCAN with a U was mostly too narrow, by up to 1.8 eV.", "r²SCAN+U can choose the wrong magnetic order, or give one to a crystal that really has none."], "caution": "Some of these results are doubtful; see the notes after them.", "values": {"lines_allowed_by_symmetry": 9, "strongest_line_cm-1": null, "strongest_line_percent_of_area": null, "strongest_line_efficiency_1e-9_per_cm_per_sr": null, "total_efficiency_1e-9_per_cm_per_sr": null, "lines": [{"frequency_cm-1": -43, "symmetry": "Eg", "area_percent_of_strongest": null, "kinetic_energy_and_motion": "O 91%"}, {"frequency_cm-1": 137, "symmetry": "Eg", "area_percent_of_strongest": null, "kinetic_energy_and_motion": "Sr 91%"}, {"frequency_cm-1": 144, "symmetry": "Bg", "area_percent_of_strongest": null, "kinetic_energy_and_motion": "Sr 100%"}, {"frequency_cm-1": 196, "symmetry": "Ag", "area_percent_of_strongest": null, "kinetic_energy_and_motion": "O 100%"}, {"frequency_cm-1": 406, "symmetry": "Eg", "area_percent_of_strongest": null, "kinetic_energy_and_motion": "O 100%"}, {"frequency_cm-1": 417, "symmetry": "Bg", "area_percent_of_strongest": null, "kinetic_energy_and_motion": "O 100%"}, {"frequency_cm-1": 567, "symmetry": "Ag", "area_percent_of_strongest": null, "kinetic_energy_and_motion": "O 100%; stretches Te–O"}, {"frequency_cm-1": 569, "symmetry": "Bg", "area_percent_of_strongest": null, "kinetic_energy_and_motion": "O 100%; stretches Te–O"}, {"frequency_cm-1": 686, "symmetry": "Ag", "area_percent_of_strongest": null, "kinetic_energy_and_motion": "O 100%; stretches Te–O"}], "optical_modes_by_where_symmetry_allows_them": {"Raman": "3Ag + 3Bg + 3Eg", "infrared": "4Au + 5Eu", "neither Raman nor infrared": "Bu"}, "mean_electronic_permittivity_in_PBEsol": null}, "structure": {"cell": {"a": 5.651, "c": 8.146}, "sites": [["Sr", "4d", 0, 0.5, 0.25], ["Mn", "2a", 0, 0, 0], ["Te", "2b", 0, 0, 0.5], ["O", "4e", 0, 0, 0.2627], ["O", "8h", 0.2168, 0.3093, 0]], "relaxed_in": "r²SCAN+U (U = 1.7 eV on Mn)", "starting_structure": "a calculated one from the Open Quantum Materials Database"}, "ground_state": {"method": "r²SCAN+U", "program": "dft", "energy_above_hull_meV_per_atom": 0, "magnetic_order": "antiferromagnetic"}, "notes_on_the_results": {"notes": ["By the unsettled areas, the line of largest area above 50 cm⁻¹, at 686 cm⁻¹ and of symmetry Ag, has an efficiency of 67191 × 10⁻⁹ per cm and steradian, and 93% of the area of all the lines above 50 cm⁻¹. Together, they have 72420 × 10⁻⁹ per cm and steradian.", "In the vibration at 686 cm⁻¹, with the largest move of an atom taken as 0.1 Å, the first-order changes of length include +0.10 Å for Te–O (1.93 Å long) and −0.10 to −0.09 Å for Mn–O (2.13 to 2.14 Å long).", "For the three strongest lines by the unsettled areas, the sites with at least 15% of the kinetic energy are: O2 (66%) and O1 (34%) in the Ag line at 686 cm⁻¹; O2 (100%) in the Ag line at 196 cm⁻¹; O1 (66%) and O2 (34%) in the Ag line at 567 cm⁻¹. An element's sites are numbered in the structure's order.", "The Raman tensors hadn't quite settled with the k-points and the real-space grids. The DFT code bounds their error by 22% of the largest entry, and a strength goes as their square.", "With a least direct gap of only 0.39 eV in PBEsol, the Raman strengths are rough, and in our test a gap of 1.2 eV gave ZnO the wrong strongest line. They grow fast as a gap narrows, so any error in the gap shows in them, and a laser of 2.33 eV that is near the real gap, or above it, gives other strengths, by resonance.", "Its harmonic spectrum, by frozen waves, has a mode of 43i cm⁻¹ at Γ, so the crystal may distort at 0 K, and all of this is for the undistorted structure."]}, "run_times": {"this_property": ["r²SCAN+U finite-difference Γ-point phonons with their ground state (20 atoms, 64 k-points, spin-polarised): 4.5 min on 16 vCPUs (Intel Xeon).", "PBEsol single point, 2 runs (20 atoms, spin-polarised): 16 s (36 k-points) and 48 s (150 k-points) on 4 vCPUs (Intel Xeon).", "PBEsol DFPT Raman tensors and χ⁽²⁾ with their ground state (20 atoms, 48 k-points, 384-point k-mesh for the field's response in a reduced basis, spin-polarised): 41 min on 16 vCPUs (Intel Xeon).", "PBEsol single point with band energies, 2 runs (20 atoms, 150 k-points, spin-polarised): 10 s (bands at 12 k-points) and 46 s (bands at 99 k-points) on 16 vCPUs (Intel Xeon).", "Together these used 12 vCPU-hours."]}}